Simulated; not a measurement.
{"formula": "NbPd5Cu2", "space_group": "I4/mmm", "property": "optical response and colour of a metal", "method": {"name": "r²SCAN", "program": "dft", "known_error": "In our tests on 21 metals, its reflectance near 633 nm missed the measured one by 4 percentage points in the median, but by 19 to 28 in copper, TiN and AuAl₂, and in an earlier test by 38 in VN."}, "notes": ["The spectrum is that of independent particles, without local fields or spin–orbit coupling. The free electrons' damping isn't calculated, but taken as 0.1 eV. The transitions between bands are smeared by 0.1 eV, and their lifetimes, which would smooth peaks and dips, are left out.", "A reflectance is a flat surface's at normal incidence, and the colour is that of its mirror reflection in daylight. They and ε are means over polarisations. The film is free-standing and has that mean ε, and the sunlight is AM1.5G. The sphere is far smaller than the wavelength, and a value for a range is a mean over photon energy. The dip is the lowest clear local minimum from 390 to 750 nm, and its place is only rough.", "r²SCAN puts the filled d bands of Cu too high, so any transitions from them begin too low, in a true metal by some tenths of an eV.", "The lowest plasmon is taken as the first energy at which ε₁ rises through zero with an ε₂ under 2, or under 5 if that zero is sharp. The strongest peak of energy loss can lie far higher. Over 8 eV ε₁ often grazes zero, so the plasmon can be many eV wide, and another zero could have counted. Its energy hasn't been tested against measurement."], "structure": {"cell": {"a": 3.967, "c": 14.507}, "sites": [["Nb", "2a", 0, 0, 0], ["Pd", "2b", 0, 0, 0.5], ["Pd", "8g", 0, 0.5, 0.1309], ["Cu", "4e", 0, 0, 0.2523]], "relaxed_in": "r²SCAN", "starting_structure": "a guess, made by putting other elements into another crystal's structure, and relaxing or resizing it with learned potentials"}, "values": {"unscreened_plasma_energy_of_free_electrons_eV": 3.53, "least_unscreened_plasma_energy_over_polarisations_eV": 3.26, "polarisation_of_plasmon_and_onset": "along c", "lowest_plasmon_eV": 8.74, "interband_onset_eV": null, "reflectance_percent": {"450 nm": 62, "550 nm": 63, "633 nm": 63, "650 nm": 64}, "permittivity_at_633_nm": {"ε1": -4.3, "ε2": 31}, "dip_in_reflectance": {"wavelength_nm": 600, "reflectance_percent": 60}, "interband_ε2": {"0.5 eV": 45, "0.75 eV": 23, "1 eV": 38, "1.25 eV": 59, "1.5 eV": 53, "2 eV": 29, "3 eV": 20, "5 eV": 6.4}, "plasmonic_quality_−ε1/ε2_at_633_nm": 0.14, "colour_CIELAB": {"L*": 83, "a*": -1, "b*": 0, "C*": 1}, "sunlight_absorbed_by_an_opaque_piece_percent": 36, "daylight_through_a_10_nm_film_percent": 14, "width_of_hyperbolic_range_eV": 0.0, "absorption_of_a_small_sphere_in_water_um2_per_um3": {"400 to 700 nm": 10, "700 to 1350 nm": 2.6}, "mean_interband_ε2_from_800_to_2500_nm": 42}, "ground_state": {"method": "r²SCAN", "program": "dft", "energy_above_hull_meV_per_atom": 0, "magnetic_order": "none"}, "notes_on_the_results": {"notes": ["The free electrons' plasma energy is 3.53 eV (3.3 across c and 4.0 along c). The plasmon is given for light polarised along c, where the crystal conducts best. That polarisation's ε₁ first rises through zero at 0.72 eV, but with an ε₂ of 25 that is too damped to count as a plasmon. The lowest zero that is sharp, or has little loss, is the plasmon at 8.74 eV.", "Up to 8 eV, the mean ε₂ of the transitions between bands has a local peak of 62 at 1.3 eV. For light polarised along c, the ε₂ of the transitions between bands is already over 1 at 0.3 eV, the lowest energy that is looked at, so no onset is given. A clear window, in which it stays under 1 just above the plasmon, is looked for only where the plasmon lies under 5 eV.", "At 633 nm, depending on the polarisation, it reflects 64% across c and 59% along c, a contrast of 5 points.", "The absorption of a small sphere of it in water has no strong, clear peak between 0.5 and 5 eV, but rises to 84 μm² per μm³ by 5 eV. The sphere's plasmon needs ε₁ near −3.5 and a small ε₂.", "From 2.03 eV to 2.40 eV, ε₁ is negative for one polarisation and positive for another, and that is the widest of several such stretches. But to count as hyperbolic it has to be larger in size than ε₂ in both, and no such range is 0.05 eV wide. Within that stretch it comes nearest at 2.24 eV, where ε is −6.5 + 34i across c and 2.6 + 27i along c."]}, "run_times": {"this_property": ["r²SCAN single point with independent-particle optics (8 atoms, 512 k-points, 137 bands, k·p interpolation between the k-points): 1.7 min on 4 vCPUs (AMD EPYC)."]}}